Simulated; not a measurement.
{"formula": "Ir2MnGa", "space_group": "P4/mmm", "property": "magnetic ground state among collinear orders", "method": {"name": "r²SCAN", "program": "dft", "known_error": "On metals of V to Ni other than oxides and halides in our tests, it told rightly whether a magnet has a net moment or is an antiferromagnet in 82 of 96, made strong magnets' net moments 14% too large on average, and gave moments to 13 of 22 that have no magnetic order. Its competing phases and elements may have used any of our builds. Put on one zero, their energies agreed within 0.13 meV per atom in nine of ten, but about one magnetic run in fifty ended in another state."}, "notes": ["The moments are spins alone, and a site's is that within a sphere whose radius is about 0.4 of its atom's shortest bond.", "The values with spin–orbit coupling rest on a further run, with no atom moved and the spins started along c. All the others leave it out.", "Plain r²SCAN's moments in the antiferromagnetic metals that we tested were about right where the measured ones are large, but 1 to 2 μB too high where those are about 2 μB or less. Plain r²SCAN also gives moments, small or large, to many metals that have no magnetic order."], "caution": "Some of these results are doubtful; see the notes after them.", "values": {"magnetic_order": "antiferromagnetic", "kind_of_order_is_decided_in_this_method": true, "net_moment_μB_per_formula_unit": 0.0, "site_moments_μB": {"Ir": [0.1, -0.1], "Mn": [3.85, -3.85]}, "with_spin_orbit": {"sizes_of_spin_moments_μB": {"Mn": 3.83}}, "without_it_on_the_same_k_points": {"sizes_of_spin_moments_μB": {"Mn": 3.85}}, "list_of_orders": [{"order": "the ground state's order (spins opposed in half of the Mn–Mn pairs at 3.04 Å, half at 4.30 Å and all at 6.04 Å)", "energy_meV_per_magnetic_atom": -32}, {"order": "spins opposed in none of the Mn–Mn pairs at 3.04 Å, none at 4.30 Å and all at 6.04 Å", "energy_meV_per_magnetic_atom": -17.7}, {"order": "parallel spins", "energy_meV_per_magnetic_atom": 0}, {"order": "spins opposed in half of the Mn–Mn pairs at 3.04 Å, all at 4.30 Å and all at 6.04 Å", "energy_meV_per_magnetic_atom": 38}, {"order": "spins opposed in all of the Mn–Mn pairs at 3.04 Å, none at 4.30 Å and all at 6.04 Å", "energy_meV_per_magnetic_atom": 52}]}, "structure": {"cell": {"a": 3.023, "c": 6.09}, "sites": [["Ir", "2g", 0, 0, 0.2573], ["Mn", "1c", 0.5, 0.5, 0], ["Ga", "1d", 0.5, 0.5, 0.5]], "relaxed_in": "r²SCAN", "starting_structure": "a calculated one from the Open Quantum Materials Database"}, "ground_state": {"method": "r²SCAN", "program": "dft", "energy_above_hull_meV_per_atom": 32}, "notes_on_the_results": {"notes": ["By their coarse meshes of k-points, the list's energies can be several meV off.", "The crystal lies 32 meV per atom above another structure of this formula, one from the Materials Project in space group Fm-3m.", "Spins are opposed in half of the Mn–Mn pairs at 3.02 Å and in half at 4.27 Å. The spins form (112) layers 1.7 Å apart, two up and two down.", "This is the lowest state found from seven collinear starts. The list's distances and energies, per Mn, are from rougher runs with fewer k-points, on the structure relaxed from parallel spins. With the two compared states relaxed and with the full k-points, this state lies 43 meV per Mn below parallel spins. The list leaves out further states, from +49 up.", "By our own fit to the orders' energies, the couplings compete. So a non-collinear order, which this search leaves out, may be lower.", "In its magnetic order, a distortion shifts atoms by up to 0.02 Å, which is averaged out in the structure that is given."]}}